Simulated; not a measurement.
{"series": "Defects on O's site in MgO, at a charge of +1, as scatterers of heat", "what_changes": "the guest", "about": "These values are gathered from the members' own records, and the series may have further members that aren't given here. A pair of members is compared in the methods that have both. The methods disagree on it if two put it in opposite orders, each by more than any stated margin, and it's otherwise too close to tell if one is within that margin. Signs are counted likewise. A percentage is null where the mean size is within the margin. Agreement between methods doesn't show that they're right.", "quantities": [{"quantity": "the thermal resistivity that 1e20 defects per cm³ add at 300 K, in m K/kW", "methods_and_checks": ["Each value is from VASP's force constants in that method, our T-matrix for one defect, and phono3py's Boltzmann equation, with our own sum over the three lowest branches. HSE06 and PBEsol take part of their force constants from r²SCAN, so the three aren't independent. Scattering by free carriers is left out, and for dopants that give them the measured added resistivity is typically four times r²SCAN's. For other impurities r²SCAN's is typically off by a factor of 1.6, either way. Both missed our pass mark of 1.5. Defects nearly always lower the conductivity, so the tally of signs says little here."], "members": [{"member": "H", "r²SCAN": 2.24, "HSE06": 2.23, "PBEsol": 2.42}, {"member": "N", "r²SCAN": 6.65, "HSE06": 6.39, "PBEsol": 10.6}, {"member": "F", "r²SCAN": 1.96, "HSE06": 2.01, "PBEsol": 2.17}, {"member": "Cl", "r²SCAN": 5.01, "HSE06": 4.93, "PBEsol": 5.49}, {"member": "As", "r²SCAN": 12.6, "HSE06": 12.4}, {"member": "Br", "r²SCAN": 8.95, "HSE06": 8.74, "PBEsol": 9.39}], "agreement": {"all methods": {"on_each_member's_sign": {"agree": 6, "disagree": 0}, "on_each_pair's_order": {"agree": 14, "disagree": 1}}, "HSE06 against r²SCAN": {"on_each_member's_sign": {"agree": 6, "disagree": 0}, "on_each_pair's_order": {"agree": 15, "disagree": 0}, "mean_difference": -0.118, "mean_absolute_difference_as_percent_of_the_mean_size": 2.2, "mean_absolute_difference_in_changes_between_members_as_percent_of_their_mean_size": 3.0}, "PBEsol against r²SCAN": {"on_each_member's_sign": {"agree": 5, "disagree": 0}, "on_each_pair's_order": {"agree": 9, "disagree": 1}, "mean_difference": 1.05, "mean_absolute_difference_as_percent_of_the_mean_size": 21.2, "mean_absolute_difference_in_changes_between_members_as_percent_of_their_mean_size": 42.5}}}, {"quantity": "the fall in the conductivity, as a mean over directions, at 300 K with 1e20 defects per cm³, in per cent", "methods_and_checks": ["Each value is from VASP's force constants in that method, our T-matrix for one defect, and phono3py's Boltzmann equation, with our own sum over the three lowest branches. HSE06 and PBEsol take part of their force constants from r²SCAN, so the three aren't independent. Scattering by free carriers is left out, and for dopants that give them the measured added resistivity is typically four times r²SCAN's. For other impurities r²SCAN's is typically off by a factor of 1.6, either way. Both missed our pass mark of 1.5. Defects nearly always lower the conductivity, so the tally of signs says little here."], "members": [{"member": "H", "r²SCAN": 10.1, "HSE06": 10.3, "PBEsol": 10.9}, {"member": "N", "r²SCAN": 25.1, "HSE06": 24.7, "PBEsol": 35.0}, {"member": "F", "r²SCAN": 9.0, "HSE06": 9.4, "PBEsol": 9.9}, {"member": "Cl", "r²SCAN": 20.2, "HSE06": 20.1, "PBEsol": 21.7}, {"member": "As", "r²SCAN": 38.8, "HSE06": 38.8}, {"member": "Br", "r²SCAN": 31.1, "HSE06": 30.9, "PBEsol": 32.2}], "agreement": {"margin": 1.0, "all methods": {"on_each_member's_sign": {"agree": 6, "disagree": 0}, "on_each_pair's_order": {"agree": 13, "disagree": 1, "too_close_to_tell": 1}}, "HSE06 against r²SCAN": {"on_each_member's_sign": {"agree": 6, "disagree": 0}, "on_each_pair's_order": {"agree": 14, "disagree": 0, "too_close_to_tell": 1}, "mean_difference": -0.0167, "mean_absolute_difference_as_percent_of_the_mean_size": 1.0, "mean_absolute_difference_in_changes_between_members_as_percent_of_their_mean_size": 2.4}, "PBEsol against r²SCAN": {"on_each_member's_sign": {"agree": 5, "disagree": 0}, "on_each_pair's_order": {"agree": 8, "disagree": 1, "too_close_to_tell": 1}, "mean_difference": 2.84, "mean_absolute_difference_as_percent_of_the_mean_size": 14.9, "mean_absolute_difference_in_changes_between_members_as_percent_of_their_mean_size": 31.8}}}, {"quantity": "the guest's mean stiffness against being moved alone, as a change in per cent from that of the atom that it replaces", "methods_and_checks": ["Each value is from VASP's force constants in that method, our T-matrix for one defect, and phono3py's Boltzmann equation, with our own sum over the three lowest branches. HSE06 and PBEsol take part of their force constants from r²SCAN, so the three aren't independent. Scattering by free carriers is left out, and for dopants that give them the measured added resistivity is typically four times r²SCAN's. For other impurities r²SCAN's is typically off by a factor of 1.6, either way. Both missed our pass mark of 1.5."], "members": [{"member": "H", "r²SCAN": -71.0, "HSE06": -72.0, "PBEsol": -72.0}, {"member": "N", "r²SCAN": -32.0, "HSE06": -35.0, "PBEsol": -22.0}, {"member": "F", "r²SCAN": -52.0, "HSE06": -55.0, "PBEsol": -55.0}, {"member": "Cl", "r²SCAN": 20.0, "HSE06": 15.0, "PBEsol": 16.0}, {"member": "As", "r²SCAN": 39.0, "HSE06": 34.0}, {"member": "Br", "r²SCAN": 48.0, "HSE06": 41.0, "PBEsol": 44.0}], "agreement": {"margin": 2.0, "all methods": {"on_each_member's_sign": {"agree": 6, "disagree": 0}, "on_each_pair's_order": {"agree": 15, "disagree": 0}}, "HSE06 against r²SCAN": {"on_each_member's_sign": {"agree": 6, "disagree": 0}, "on_each_pair's_order": {"agree": 15, "disagree": 0}, "mean_difference": -4.0, "mean_absolute_difference_as_percent_of_the_mean_size": 9.2, "mean_absolute_difference_in_changes_between_members_as_percent_of_their_mean_size": 4.1}, "PBEsol against r²SCAN": {"on_each_member's_sign": {"agree": 5, "disagree": 0}, "on_each_pair's_order": {"agree": 10, "disagree": 0}, "mean_difference": -0.4, "mean_absolute_difference_as_percent_of_the_mean_size": 9.9, "mean_absolute_difference_in_changes_between_members_as_percent_of_their_mean_size": 10.0}}}]}